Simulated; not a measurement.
{"formula": "Sr2GaGeTe5", "space_group": "Cmc2_1", "property": "plasma frequency and Fermi velocity", "method": {"name": "r²SCAN+rVV10", "program": "The DFT code and BoltzTraP2 26.3.1", "known_error": "In our tests on 28 metals, its plasma frequencies missed the measured ones by 13% in the median and were mostly too high, most of all in the magnets Fe and FeSn, at 1.7 and 2.6 times the measured."}, "notes": ["BoltzTraP2 interpolated the bands from 1265 irreducible k-points. The sums over the Fermi surface are at 300 K, without spin–orbit coupling. The plasma frequency is Drude's, unscreened. All electrons are taken to have one mean free path λ, which isn't calculated. Correlations that make electrons heavier are left out."], "structure": {"cell": {"a": 4.278, "b": 20.186, "c": 13.172}, "sites": [["Sr", "4a", 0, 0.11, 0], ["Sr", "4a", 0, 0.1234, 0.3777], ["Ga", "4a", 0, 0.4293, 0.2338], ["Ge", "4a", 0, 0.2264, 0.6556], ["Te", "4a", 0, 0.049, 0.6205], ["Te", "4a", 0, 0.2759, 0.0089], ["Te", "4a", 0, 0.3065, 0.3119], ["Te", "4a", 0, 0.3576, 0.6854], ["Te", "4a", 0, 0.4978, 0.4]], "relaxed_in": "r²SCAN+rVV10", "starting_structure": "a calculated one from the Alexandria database"}, "values": {"plasma_frequency_eV": 1.98, "rms_fermi_velocity_1e5_m_per_s": 3.56, "resistivity_times_mean_free_path_1e-16_ohm_m2": 50.5, "lowest_plasma_frequency_eV": 0.46, "highest_plasma_frequency_eV": 2.58, "resistivity_times_mean_free_path_along_best_axis_1e-16_ohm_m2": 31.7, "resistivity_times_mean_free_path_along_worst_axis_1e-16_ohm_m2": 443}, "ground_state": {"method": "r²SCAN+rVV10", "program": "dft", "energy_above_hull_meV_per_atom": 61, "magnetic_order": "none"}, "notes_on_the_results": {"notes": ["The plasma frequency is 2.58 eV along c, 2.21 along a and 0.46 along b, with a root mean square of 1.98. On their own k-mesh, these sums have 0.37 states per eV and atom at the Fermi level.", "The resistivity times λ is 31.7 × 10⁻¹⁶ Ω m² along c, 39.0 along a and 443 along b, with a harmonic mean of 50.5."]}, "run_times": {"this_property": ["r²SCAN+rVV10 single point with band energies, 9 runs (18 atoms, 80 k-points): from 23 s (bands at 34 k-points) to 4.0 min (bands at 1,265 k-points) on 16 vCPUs (Intel Xeon), summing to 21 min.", "BoltzTraP2, band interpolation and Boltzmann transport, 5 runs (18 atoms): from 1 s (6 bands, 34 irreducible k-points) to 7 s (6 bands, 1,265 irreducible k-points) on 4 vCPUs (AMD EPYC), summing to 13 s.", "Together these used 5.7 vCPU-hours."]}}